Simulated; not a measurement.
{"material": "Pm-3m NdCd(111) on P-3m1 HfTe₂(0001)", "family": "joints between two conductors", "design": {"substrate": "HfTe2", "film": "NdCd", "fit": 1}, "method": "One abrupt interface between two stoichiometric slabs in vacuum, at 0 K, with the film strained to the substrate. Indices are on the axes of each space group's standard setting. Each crystal was relaxed beforehand in r²SCAN+rVV10 in VASP. The learned potential PET-MAD ranked its faces and endings, and with D3 chose the arrangement, and but for magnetic metals and some other magnets set the film's thinning and inner displacements and each slab's far face, which DFT holds as they are. r²SCAN+rVV10 in our DFT code (PAW, 480 eV, dipole correction) relaxed up to 6 Å on each side of the interface, and the same atoms of each slab alone, for up to three pairs of endings. The values are those of the pair with the highest work of separation less the cost of its two cuts, which is the potential's less what the bare slabs gain in DFT.", "check_against_measurements": {"summary": "The works were compared with published values for 30 pairs. The 6 pairs of solid elements, whose values rest on estimated surface energies, were 0.27 J/m² off (root mean square), but the 24 of a metal on a carbide, nitride or boride, mostly measured as liquid drops and then raised by 28% (the median by which the solid metals' calculated surface energies exceed their liquids' measured surface tensions), were 1.3 J/m² too high on average, and their differences hardly beat predicting none (1.15 against 1.26 J/m²). The work functions of 41 faces, nearly all of elements, were 0.31 eV off, and 0.11 eV too low on average. Works between other compounds, and the distance, are unchecked. About a fifth of the library was added after this comparison: most of its magnets, ordered alloys and semimetals, every crystal of over 24 atoms, and those with Pr, Nd or a noble gas.", "properties": {"work of separation": {"bar": "missed, with an error in a change of 1.18 J/m², against a bar of 0.45 and 1.44 for predicting no change", "least_change_taken_as_resolved": "1.45 J/m²"}, "contact potential": {"bar": "missed, with an error in a change of 0.41 eV, against a bar of 0.30 and 0.82 for predicting no change", "least_change_taken_as_resolved": "0.45 eV"}}}, "warnings": ["The 4f electrons of Nd are held in the core, as for a trivalent atom, by pslibrary's PAW files with an added f projector that was set by agreement with VASP.", "Nothing tests how far the two crystals would react in time, or whether this interface could be grown. Other faces, endings or oxygen contents can give very different values."], "caution": "Some of these results are doubtful; see the notes after them.", "substrate": {"formula": "HfTe2", "space_group": "P-3m1", "lattice_lengths_A": [3.964, 3.964, 6.768], "face": "(0001)", "cells_in_the_ending": 1, "outer_planes_before_relaxing": "Te, Hf at 1.7 Å", "on_the_relaxed_bare_face": "each element's outermost atom lies at a depth of 0.0 Å for Te and 1.8 Å for Hf", "bare_work_function_eV": 4.85}, "film": {"formula": "NdCd", "space_group": "Pm-3m", "lattice_lengths_A": [3.823, 3.823, 3.823], "face": "(111)", "cells_in_the_ending": 1, "outer_planes_before_relaxing": "Nd, Cd at 1.1 Å, Nd at 2.2 Å", "on_the_relaxed_bare_face": "each element's outermost atom lies at a depth of 0.0 Å for Nd and 0.8 Å for Cd", "note": "The lattice lengths are the unstrained crystal's, and the bare levels the strained film's.", "bare_work_function_eV": 2.43}, "fit": "4 cells of NdCd(111) on 7 of HfTe₂(0001), with [01-1] along [5-4-10], in 95.3 Å² and 90 atoms; the film is strained by −3.0% and −3.0% in the plane and +3.2% along its normal", "values": {"work_of_separation_J_per_m2": 1.31, "shortest_distance_across_A": 3.05, "contact_potential_eV": -2.42}, "standard_errors": {}, "definitions": {"work_of_separation_J_per_m2": "The energy to part the interface into two relaxed slabs, with the film still strained.", "shortest_distance_across_A": "The shortest distance between an atom of the substrate and one of the film.", "contact_potential_eV": "The film's work function less the substrate's, on the bare faces that join."}, "search": ["the learned potential PET-MAD, with D3's dispersion, relaxed 32 placings of 2 pairs of endings, and has a work of separation of 1.38 J/m² for this one", "HfTe₂ ends, before relaxing and in one cell of its face, in Te, Hf at 1.7 Å", "NdCd ends, before relaxing and in one cell of its face, in Nd, Cd at 1.1 Å, Nd at 2.2 Å", "the potential has no spin, and was given La in place of Nd"], "other_endings": ["in the same DFT with NdCd ending in Cd, Nd at 1.1 Å, Cd at 2.2 Å, which ranks 0.13 J/m² behind: contact potential −1.51 eV and work of separation 1.20 J/m², with a bare work function of 3.34 eV for NdCd and Cd–Te nearest across (its joined cell's furthest atom, of Cd, moved 1.87 Å; less sure, for a rearranged joined cell, a rearranged bare slab and a slab that may have changed form)"], "bonding": "shortest distance across 3.05 Å (Nd–Te, the film's atom first); contacts within 1.17 times their covalent radii and 0.7 Å of both atoms' shortest: Nd–Te 12.6 per nm² at 3.05–3.36 Å", "structure": {"cell_A": [[-1.982, 10.299, 0.0], [-7.928, -6.866, 0.0], [0.0, 0.0, 40.32]], "symbols": "Te Hf Te Te Hf Te Te Hf Te Te Hf Te Te Hf Te Te Hf Te Te Hf Te Te Hf Te Te Hf Te Te Hf Te Te Hf Te Te Hf Te Te Hf Te Te Hf Te Cd Nd Cd Nd Cd Nd Cd Nd Cd Nd Cd Nd Cd Nd Cd Nd Cd Nd Cd Nd Cd Nd Cd Nd Cd Nd Cd Nd Cd Nd Cd Nd Cd Nd Cd Nd Cd Nd Cd Nd Cd Nd Cd Nd Cd Nd Cd Nd", "substrate_atoms": 42, "positions_from_the_learned_potential_A": [[-3.97, -2.29, 7.4], [-5.95, -3.44, 9.16], [-5.95, -1.14, 10.9], [-3.97, -2.29, 14.12], [-5.87, -3.41, 15.91], [-6.01, -1.12, 17.74], [-5.95, 1.14, 7.4], [-7.93, -0.01, 9.16], [-7.93, 2.29, 10.9], [-5.96, 1.13, 14.2], [-7.96, 0.03, 15.93], [-7.93, 2.29, 17.85], [-1.99, 1.14, 7.4], [-3.97, -0.01, 9.16], [-3.97, 2.29, 10.9], [-1.98, 1.08, 14.17], [-3.99, -0.08, 15.91], [-3.86, 2.23, 17.59], [-3.97, 4.57, 7.4], [-5.95, 3.42, 9.16], [-5.95, 5.72, 10.9], [-4.03, 4.61, 14.17], [-5.97, 3.39, 15.93], [-5.94, 5.66, 17.73], [-7.93, 4.57, 7.4], [-1.99, 10.29, 9.16], [-7.93, -4.58, 10.9], [-7.92, 4.58, 14.2], [-9.88, 3.44, 15.93], [-7.94, -4.45, 17.59], [-7.93, -2.29, 7.4], [-1.99, 3.42, 9.16], [-1.99, 5.72, 10.9], [-7.87, -2.25, 14.17], [-1.99, 3.44, 15.74], [-2.09, 5.66, 17.59], [-1.99, 8.01, 7.4], [-3.97, 6.86, 9.16], [-1.99, -1.14, 10.9], [-1.98, 8.02, 14.2], [-4.02, 6.93, 15.91], [-1.93, -1.1, 17.74], [-2.97, 8.57, 32.92], [-7.92, 2.28, 32.07], [-8.91, -0.58, 31.02], [-2.97, 8.58, 29.63], [-7.93, 2.29, 28.6], [-8.92, -0.57, 27.26], [-2.97, 8.59, 26.13], [-7.93, 2.29, 25.14], [-8.91, -0.6, 23.5], [-3.01, 8.56, 22.76], [-7.93, 2.29, 21.94], [-8.3, -0.26, 19.97], [-5.94, -0.01, 32.92], [-2.97, 0.56, 32.07], [-3.96, -2.29, 31.02], [-5.94, -0.0, 29.63], [-2.97, 0.57, 28.6], [-3.96, -2.28, 27.26], [-5.94, 0.01, 26.13], [-2.97, 0.62, 25.05], [-3.97, -2.29, 23.64], [-5.9, -0.01, 22.76], [-3.0, 0.55, 21.58], [-3.97, -2.29, 19.87], [-1.98, 3.42, 32.92], [-6.93, -2.87, 32.07], [-7.92, -5.73, 31.02], [-1.98, 3.43, 29.63], [-6.94, -2.86, 28.6], [-7.93, -5.72, 27.26], [-1.98, 3.44, 26.13], [-6.98, -2.87, 25.05], [-7.97, -5.7, 23.51], [-1.99, 3.44, 22.5], [-6.9, -2.85, 21.58], [-7.99, -6.41, 19.97], [-6.93, 5.14, 32.92], [-3.96, 5.71, 32.07], [-4.95, 2.86, 31.02], [-6.93, 5.15, 29.63], [-3.96, 5.72, 28.6], [-4.95, 2.87, 27.26], [-6.94, 5.16, 26.13], [-3.93, 5.7, 25.06], [-4.93, 2.9, 23.51], [-6.96, 5.2, 22.75], [-3.98, 5.77, 21.6], [-5.53, 3.28, 19.98]], "relaxed_positions_A": [[-3.97, -2.29, 7.4], [-5.95, -3.44, 9.16], [-5.95, -1.14, 10.9], [-3.97, -2.29, 14.2], [-5.93, -3.42, 15.94], [-6.0, -1.1, 17.78], [-5.95, 1.14, 7.4], [-7.93, -0.01, 9.16], [-7.93, 2.29, 10.9], [-5.98, 1.13, 14.24], [-7.98, -0.03, 15.96], [-7.93, 2.3, 17.86], [-1.99, 1.14, 7.4], [-3.97, -0.01, 9.16], [-3.97, 2.29, 10.9], [-1.99, 1.1, 14.19], [-4.0, -0.03, 15.94], [-3.84, 2.23, 17.66], [-3.97, 4.57, 7.4], [-5.95, 3.42, 9.16], [-5.95, 5.72, 10.9], [-4.0, 4.61, 14.2], [-5.89, 3.41, 15.95], [-5.96, 5.67, 17.76], [-7.93, 4.57, 7.4], [-1.99, 10.29, 9.16], [-7.93, -4.58, 10.9], [-7.91, 4.56, 14.25], [-9.93, 3.49, 15.96], [-7.95, -4.43, 17.66], [-7.93, -2.29, 7.4], [-1.99, 3.42, 9.16], [-1.99, 5.72, 10.9], [-7.9, -2.26, 14.18], [-1.98, 3.44, 15.81], [-2.11, 5.65, 17.67], [-1.99, 8.01, 7.4], [-3.97, 6.86, 9.16], [-1.99, -1.14, 10.9], [-1.98, 8.04, 14.24], [-3.99, 6.93, 15.95], [-1.93, -1.11, 17.79], [-2.97, 8.58, 32.58], [-7.93, 2.28, 31.73], [-8.92, -0.57, 30.68], [-2.98, 8.59, 29.29], [-7.93, 2.29, 28.26], [-8.92, -0.56, 26.93], [-2.98, 8.59, 25.79], [-7.93, 2.31, 24.96], [-8.93, -0.56, 23.44], [-3.03, 8.56, 22.55], [-7.93, 2.3, 21.84], [-8.29, -0.23, 19.97], [-5.95, -0.0, 32.58], [-2.97, 0.57, 31.73], [-3.97, -2.29, 30.68], [-5.95, 0.0, 29.29], [-2.98, 0.58, 28.26], [-3.97, -2.28, 26.93], [-5.95, 0.01, 25.79], [-2.98, 0.63, 24.84], [-3.95, -2.28, 23.55], [-5.91, -0.05, 22.57], [-3.02, 0.56, 21.51], [-3.98, -2.3, 19.9], [-1.98, 3.43, 32.58], [-6.94, -2.86, 31.73], [-7.93, -5.72, 30.68], [-1.99, 3.44, 29.29], [-6.94, -2.85, 28.26], [-7.93, -5.71, 26.93], [-1.99, 3.44, 25.79], [-6.97, -2.87, 24.84], [-7.94, -5.74, 23.44], [-1.98, 3.45, 22.38], [-6.91, -2.9, 21.48], [-7.95, -6.37, 20.01], [-6.94, 5.15, 32.58], [-3.96, 5.72, 31.73], [-4.96, 2.86, 30.68], [-6.94, 5.15, 29.29], [-3.97, 5.73, 28.26], [-4.96, 2.87, 26.93], [-6.94, 5.16, 25.79], [-3.94, 5.69, 24.84], [-4.97, 2.85, 23.41], [-6.93, 5.23, 22.59], [-3.99, 5.77, 21.52], [-5.55, 3.24, 19.99]], "largest_force_eV_per_A": 0.073}, "notes_on_the_results": {"warnings": ["HfTe₂ has few states at its Fermi level, which its faces, strain or doping can therefore move, and it's calculated without spin–orbit coupling."]}, "run_times": ["structure search with the learned potential PET-MAD and D3 (90 atoms): 116 s on 16 vCPUs (AMD EPYC).", "r²SCAN+rVV10 relaxation of a slab in our DFT code, 5 runs (42 to 90 atoms): 30 to 345 s each on 16 vCPUs (AMD EPYC, Intel Xeon).", "r²SCAN+rVV10 single point of a slab in our DFT code, 2 runs (90 atoms): 316 to 510 s each on 60 vCPUs (Intel Xeon).", "r²SCAN+rVV10 single point of a slab in our DFT code, 3 runs (42 to 48 atoms): 162 to 328 s each on 16 vCPUs (AMD EPYC, Intel Xeon)."]}